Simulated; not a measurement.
{"formula": "GdPd2Si2", "space_group": "I4/mmm", "property": "magnetic moments under pressure", "method": {"name": "r²SCAN, from cells of slightly less and more volume with the shape and atoms relaxed, at 0 K", "program": "dft", "known_error": "In our tests of r²SCAN on three strongly magnetic metals, the net moment's fall with pressure was within 12% of the measured one in two of them, but three times too small in YFe₂, and in 29 crystals whose d ln m/d ln V was 1 or more, another meta-GGA found no magnetic order in half, and typically differed by a factor of two in the rest."}, "notes": ["The remaining notes are on the crystal's structure and ground state.", "r²SCAN can choose the wrong magnetic order in a metal."], "caution": "The crystal's structure or ground state is in some doubt; see the notes after the results.", "structure": {"cell": {"a": 4.16, "c": 9.922}, "sites": [["Gd", "2a", 0, 0, 0], ["Pd", "4d", 0, 0.5, 0.25], ["Si", "4e", 0, 0, 0.3822]], "relaxed_in": "r²SCAN", "starting_structure": "a calculated one from the Materials Project"}, "values": {"log_moment_slope_with_log_volume": 0.01, "hydrostatic_bulk_modulus_GPa": 137}, "ground_state": {"method": "r²SCAN", "program": "dft", "energy_above_hull_meV_per_atom": 0, "magnetic_order": "antiferromagnetic"}, "notes_on_the_results": {"notes": ["With 2% less and more volume (steps of 0.02 in ln V), and the shape and atoms relaxed, in the same magnetic order, the pressure changes by +2.87 and −2.62 GPa, which is a bulk modulus of 137 GPa. Each 1% of volume changes a by 0.40% and c by 0.19%.", "The integral of the spin density's size, which is 1.47 μB per atom, changes by −0.03% when squeezed and by +0.03% when stretched, so d ln m/d ln V is 0.01.", "The remaining notes are on the crystal's structure and ground state.", "Learned potentials relaxed some other structures of this formula and put them higher, and DFT didn't calculate them, so one may still be lower."]}, "run_times": {"this_property": ["r²SCAN relaxation in a fixed cell, 7 runs (10 atoms, 576 k-points, spin-polarised): from 21 s (2 steps) to 40 s (4 steps) on 16 vCPUs (AMD EPYC), summing to 3.8 min."]}}